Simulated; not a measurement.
{"formula": "AgBr3", "space_group": "R-3m", "property": "band gap", "method": {"name": "HSE06, without phonons or spin–orbit coupling, but for the values that name the coupling", "program": "dft", "known_error": "In our tests on 80 compounds of Cu or Ag, HSE06 missed the measured gap by 0.35 eV on average, and was usually too narrow."}, "notes": ["The change that spin–orbit coupling makes to the gap is from HSE06 made self-consistent with it.", "Coordinates of k are in the reciprocal axes of the conventional cell."], "caution": "The crystal's structure or ground state is in some doubt; see the notes after the results.", "values": {"band_gap_eV": 1.09, "gap_type": "direct", "valence_top_at": "zone-boundary point k = (0, 0, 1.5)", "conduction_bottom_at": "zone-boundary point k = (0, 0, 1.5)", "least_direct_gap_eV": 1.09, "band_gap_with_spin_orbit_eV": 0.96, "least_direct_gap_with_spin_orbit_eV": 0.96}, "structure": {"cell": {"a": 4.139, "c": 24.387}, "sites": [["Ag", "3a", 0, 0, 0], ["Br", "3b", 0, 0, 0.5], ["Br", "6c", 0, 0, 0.3948]], "relaxed_in": "r²SCAN+rVV10", "starting_structure": "a calculated one from the Open Quantum Materials Database"}, "ground_state": {"method": "r²SCAN+rVV10", "program": "dft", "energy_above_hull_meV_per_atom": 42, "band_gap_eV": 0.33, "magnetic_order": "none"}, "notes_on_the_results": {"notes": ["The remaining notes are on the crystal's structure and ground state.", "Learned potentials relaxed some other structures of this formula and put them higher, and DFT didn't calculate them, so one may still be lower."]}, "run_times": {"this_property": ["HSE06 single point with band energies (4 atoms, 196 k-points, bands at 2 k-points): 9 s on 16 vCPUs (AMD EPYC).", "r²SCAN+SOC single point with band energies (4 atoms, 100 k-points, with a search for the band edges over many further k-points): 3 s on 16 vCPUs (AMD EPYC).", "HSE06+SOC single point (4 atoms, 196 k-points): 34 s on 16 vCPUs (AMD EPYC).", "HSE06+SOC single point with band energies (4 atoms, 196 k-points, bands at 3 k-points): 67 s on 16 vCPUs (AMD EPYC).", "r²SCAN single point, 2 runs (4 atoms): 8 s (100 k-points) and 8 s (392 k-points) on 4 vCPUs.", "r²SCAN single point with band energies, 3 runs (4 atoms, 242 k-points): from 6 s (bands at 24 k-points) to 13 s (bands at 150 k-points) on 4 vCPUs (Intel Xeon), summing to 26 s.", "Together these used 33 vCPU-minutes."]}}